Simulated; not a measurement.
{"formula": "Fe2VAl", "space_group": "Fm-3m", "property": "refractive index and optical absorption", "method": {"name": "r²SCAN by independent particles, moved to HSE06's gap, without excitons, local fields, phonons or spin–orbit coupling", "program": "dft", "known_error": "In our test on pyrite, in which so large a shift was set by d levels, this method put the edge of absorption over 1 eV too high."}, "notes": ["The onsets share the error of HSE06's gap. In our tests on eight compounds of Cr, Fe, Co or Ni without moments, HSE06's gap was always wider than the measured one, by 0.5 to 2.3 eV, about as much as it lay above plain r²SCAN's.", "The remaining notes are on the crystal's structure and ground state.", "In an intermetallic compound, boride, carbide or silicide of a transition metal, the gap in r²SCAN can be too wide as well as too narrow."], "caution": "Some of these results are doubtful; see the notes after them.", "structure": {"cell": {"a": 5.657}, "sites": [["Fe", "8c", 0.25, 0.25, 0.25], ["V", "4a", 0, 0, 0], ["Al", "4b", 0.5, 0.5, 0.5]], "relaxed_in": "r²SCAN", "starting_structure": "a calculated one from the Materials Project"}, "values": {"refractive_index_at_long_wavelengths": 4.94, "electronic_permittivity": 24.4, "refractive_index_at_589_nm": 6.8, "abbe_number": null, "onset_of_direct_absorption_at_1_per_μm_eV": 1.71, "onset_above_band_gap_eV": 0.54, "onset_of_direct_absorption_at_10_per_μm_eV": 2.0, "direct_absorption_at_589_nm_per_μm": 17, "efficiency_of_an_ideal_solar_cell_0.5_μm_thick_by_direct_absorption_percent": 18.6}, "ground_state": {"method": "r²SCAN", "program": "dft", "energy_above_hull_meV_per_atom": 0, "magnetic_order": "none"}, "notes_on_the_results": {"notes": ["The shift to HSE06's gap, of 0.93 eV, is probably set by d or f levels. It would then be false for the other transitions, and this spectrum far from the real one.", "Every transition is moved up by 0.93 eV, which makes the least direct gap 1.37 eV, as in HSE06. The band gap in HSE06 is 1.17 eV, and without phonons nothing is absorbed between the two.", "The transition across r²SCAN's least direct gap, at X, is forbidden or nearly so: its Kane energy 2|p|²/m is under 0.01 eV. The first transition at that point whose mean Kane energy is 1 eV or more lies 0.81 eV higher.", "Direct absorption that is under 1 per μm, but can still matter in a thick piece, begins at the least direct gap of 1.37 eV.", "Up to 8 eV, the mean ε₂, smoothed, has peaks of 85 at 3.2 eV and 6.4 at 7.0 eV.", "Light of 589 nm lies above the direct gap, so the index there is the real part of a complex one, which we haven't tested and which can change fast with the wavelength. The index rises by 0.4707 from 656 to 486 nm, for an Abbe number of 12.3, which doesn't count, since the crystal absorbs at or near those wavelengths.", "Sunlight (AM1.5G) offers 41.4 mA/cm² above the band gap of 1.17 eV, of which a film 500 nm thick on a mirror, with no reflection at its front, absorbs 23.4. With only the radiative loss of a perfect absorber with that gap, a film's efficiency would be 18.6%. That is as uncertain as the absorption near the edge.", "The shift exceeds the gap that it corrects, so the strength of the absorption near the edge is uncertain.", "Spin–orbit coupling, which is left out, narrows the band gap by 0.06 eV, but hardly changes the least direct one."]}, "run_times": {"this_property": ["HSE06 single point with band energies (4 atoms, 7×7×7 k-mesh, bands at 2 k-points): 10 s on 16 vCPUs (AMD EPYC).", "r²SCAN single point with independent-particle optics, 2 runs (4 atoms, 9×9×9 k-mesh): 3 s (1 k-point for the optics, 21 empty bands) and 9 s (27 empty bands) on 4 vCPUs (AMD EPYC).", "Together these used 3.5 vCPU-minutes."]}}